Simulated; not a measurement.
{"title": "First ligand exchange, on hydroxylated α-Al₂O₃(0001), with 15.3 bridging OH per nm²: SiCl₄ binds at O–H and loses Cl as HCl", "sort": "first ligand exchange", "process": "Steps of this sort occur in a precursor's half-cycle of atomic layer deposition. These molecules and this surface are one of many combinations that were calculated for comparison, and need not be a working process.", "equation": "O–H* + SiCl₄ → O–SiCl₃* + HCl", "notation": "A star marks what is bound to the surface.", "surface": "hydroxylated α-Al₂O₃(0001), with 15.3 bridging OH per nm²", "molecules": ["SiCl₄, silicon tetrachloride", "HCl, hydrogen chloride"], "series": [{"series": "on several surfaces: SiCl₄ binds at X–H and loses Cl as HCl", "what_changes": "the surface", "here": "hydroxylated α-Al₂O₃(0001), with 15.3 bridging OH per nm²"}, {"series": "on hydroxylated α-Al₂O₃(0001), with 15.3 bridging OH per nm²: MCl₄ binds at O–H and loses Cl as HCl", "what_changes": "the central atom M", "here": "Si"}, {"series": "on hydroxylated α-Al₂O₃(0001), with 15.3 bridging OH per nm²: SiL₄ binds at O–H and loses L as HL", "what_changes": "the ligand L", "here": "Cl"}, {"series": "on hydroxylated α-Al₂O₃(0001), with 15.3 bridging OH per nm²: a precursor of Si binds at O–H and loses Cl as HCl", "what_changes": "the rest of the precursor", "here": "SiCl₄"}, {"series": "on hydroxylated α-Al₂O₃(0001), with 15.3 bridging OH per nm²: SiCl₄ loses one Cl after another, the first as it arrives from the gas", "what_changes": "the number of ligands already lost", "here": 0}], "method": {"slab": "The slab was cut from the bulk crystal, with 4 Al–O₃–Al layers, of which the lowest is held. Each outer Al was replaced by three H. Its back is bare and relaxed. The cell has r²SCAN+rVV10's own lattice constants. For this record DFT relaxed all but the 35 held atoms of the slab's 154 (Al₄₉H₂₁O₈₄), in a periodic cell of 12.58 by 12.58 Å at 120° (1.37 nm²) that is 25 Å high.", "dft": "Plane-wave PAW DFT in our DFT code, with a cutoff of 540 eV (around which the plane waves fade out), the Γ point alone, Gaussian smearing of 0.01 eV and a dipole correction. Each gas is one molecule in a box, at the same cutoff. Structures were converged on r²SCAN+rVV10's own forces, to 0.03 eV/Å unless a doubt says otherwise, by our optimiser, in which a learned potential only chooses the next point. Each energy is then a single point with a search for lower electronic states, magnetic ones included. The values in HSE06-D3(BJ), rev-vdW-DF2, RPBE and ωB97M-V are such single points on r²SCAN+rVV10's structures, and not those methods' own minima or saddles. RPBE has no dispersion term, so can put a state that dispersion binds, as it does a large adsorbed molecule, far too high.", "search": "Paths were searched with the potential PET-MAD (PET-MAD-S 1.6, learned from r²SCAN without spin), with D3(BJ) added. From 18 choices of reacting atoms it relaxed 198 poses with the bonds half made, tried to climb from 32 of them to saddles, and drove the bonds from 20 other starts, and found 35 paths, repeats included. The choices were of these sorts: at an OH bonded to two Al, with that group's own hydrogen; at an OH bonded to two Al, with the proton of a neighbour, an OH bonded to two Al. A second learned potential made 135 further searches for saddles and relaxed 200 poses of the adsorbed gas. 7 of the lowest paths were then tried in DFT. The record gives one that runs downhill from the gas if there is one, and otherwise the lowest, preferring those without side reactions. Each saddle has a negative curvature in DFT, and was followed down on both sides. A lower path, or another reaction altogether, may exist. Any barrier between the gas and the path's start wasn't searched for in DFT.", "zero_point_terms": "They are harmonic, from the vibrations of 13 atoms at and around the reacting bonds, with all the others held. Each is for r²SCAN+rVV10's own states, and needn't suit a method whose value is between others.", "warnings": "The optimiser's points go through the program's interface for dynamics, which can warn of a trajectory's energy whenever the search jumps to an unrelated structure. A real change of electronic state at a given structure shows against its single point, and is then listed as a doubt."}, "known_errors": ["This sort of step missed our check against measurements. Against 4 measured apparent activation energies, of silanes with silica's OH and of water with Al–CH₃, with zero-point terms added, r²SCAN+rVV10 was off by 0.27 eV on average (31% of their mean size), and too low in 2. On the same structures the error was 0.26 eV (30%) in HSE06-D3(BJ), 0.28 eV (33%) in rev-vdW-DF2, 0.48 eV (56%) in RPBE. Of 5 differences over 0.3 eV between those cases, r²SCAN+rVV10 had the right sign in 3, and was off by 0.45 eV (55%) on average. One reference was measured in supercritical CO₂, and one is our slope through two measured rates. No barrier of a metal precursor, or on a nitride, was checked. As a rough test of energies, one molecule's ligand exchanges in r²SCAN+rVV10 released this share of a whole cycle's measured heat, which includes the film's condensation: 72% for Al₂O₃.", "In 97 random steps of this kind, searched with one potential, a second search with twice the tries found a path more than 0.1 eV lower, or one with no barrier, in 16, where barriers averaged 0.9 eV. Three slower ones hadn't ended, and neither search can find a mechanism that wasn't among its routes.", "On our structures, mostly of non-metals, VASP's single points repeated 133 of r²SCAN+rVV10's barriers to 0.008 eV on average (1% of their mean size), and 159 reaction energies to 0.012 eV (1%). A finer k-mesh moved such values by under 0.01 eV on average (under 1%), and by 0.17 eV at most.", "Energies are electronic ones, extrapolated to no smearing, with no zero-point, thermal or entropy terms and no spin–orbit coupling. They hold for this slab and coverage, and the slab's size wasn't varied for this case."], "reacting_bonds": {"site_and_mechanism": "at an OH bonded to two Al, with the proton of a neighbour, an OH bonded to two Al", "bonds_to_form": ["H144–Cl156", "Si155–O128"], "bonds_to_break": ["O124–H144", "Si155–Cl156"], "pairs_that_the_search_drew_together": ["H151–O124"], "bonds_free_to_break_or_stay": ["O128–H151"]}, "outcome": "Two saddles were found on the path. After that the atoms had to be dragged into the product's bonding, and fell out of it when they were let go, so the path's end is no minimum.", "values": [{"quantity": "barrier", "definition": "The energy of saddle 1 less that of the path's start. It's the path's largest rise from a minimum to a later saddle.", "eV": {"r²SCAN+rVV10": 0.8, "HSE06-D3(BJ)": 0.77, "rev-vdW-DF2": 0.76, "RPBE": 1.18, "ωB97M-V": 0.8}, "agreement": "The slab's 4 methods with dispersion span 0.04 eV, or 5% of r²SCAN+rVV10's value.", "zero_point_term_to_add_eV": {"r²SCAN+rVV10": -0.02}}, {"quantity": "saddle's energy from the gas", "definition": "The energy of saddle 1 less that of the reactants apart. It's negative where the saddle lies below the gas's level.", "eV": {"r²SCAN+rVV10": 0.36, "HSE06-D3(BJ)": 0.2, "rev-vdW-DF2": 0.36, "RPBE": 1.4, "ωB97M-V": 0.31}, "agreement": "The slab's 4 methods with dispersion agree on the sign, and span 0.16 eV, or 44% of r²SCAN+rVV10's value. RPBE, without dispersion, has the same sign as r²SCAN+rVV10.", "zero_point_term_to_add_eV": {"r²SCAN+rVV10": -0.01}}, {"quantity": "largest rise", "definition": "Each method's own largest rise from one state to a later one, between the reactants and the products, among the states that it calculated. In r²SCAN+rVV10 it's from the path's start to saddle 1.", "eV": {"r²SCAN+rVV10": 0.8, "HSE06-D3(BJ)": 0.77, "rev-vdW-DF2": 0.76, "RPBE": 1.4, "ωB97M-V": 0.8}, "agreement": "The slab's 4 methods with dispersion span 0.04 eV, or 5% of r²SCAN+rVV10's value.", "zero_point_term_to_add_eV": {"r²SCAN+rVV10": -0.02}}, {"quantity": "adsorption energy", "definition": "The energy of the path's start less that of the reactants apart. It's negative where the gas binds, before it reacts. Only places near the reacting sites were searched.", "eV": {"r²SCAN+rVV10": -0.45, "HSE06-D3(BJ)": -0.57, "rev-vdW-DF2": -0.4, "RPBE": 0.21, "ωB97M-V": -0.49}, "agreement": "The slab's 4 methods with dispersion agree on the sign, and span 0.17 eV, or 38% of r²SCAN+rVV10's value. RPBE, without dispersion, has the opposite sign to r²SCAN+rVV10.", "zero_point_term_to_add_eV": {"r²SCAN+rVV10": 0.01}}, {"quantity": "reaction energy", "definition": "The energy of the products apart less that of the reactants apart. It's negative where the step releases energy. The surface after was relaxed from this path's end, and may not be in its lowest form.", "eV": {"r²SCAN+rVV10": -0.35, "HSE06-D3(BJ)": -0.52, "rev-vdW-DF2": -0.3, "RPBE": 0.5, "ωB97M-V": -0.44}, "agreement": "The slab's 4 methods with dispersion agree on the sign, and span 0.22 eV, or 63% of r²SCAN+rVV10's value. RPBE, without dispersion, has the opposite sign to r²SCAN+rVV10.", "zero_point_term_to_add_eV": {"r²SCAN+rVV10": -0.13}}, {"quantity": "reaction energy to the lowest product found", "definition": "The same equation's energy, to the lowest product of a separate search over sites and conformers, which a learned potential proposed and DFT relaxed. No path to that product was calculated. This case's series take this value. Its route or site, before it relaxed: at an OH bonded to two Al, with that group's own hydrogen. In it O114 is bonded to Si155, Al110 and Al100; Si155 is bonded to O114, Cl157, Cl159 and Cl158.", "eV": {"r²SCAN+rVV10": -0.5, "HSE06-D3(BJ)": -0.67, "rev-vdW-DF2": -0.45, "RPBE": 0.33, "ωB97M-V": -0.59}, "agreement": "The slab's 4 methods with dispersion agree on the sign, and span 0.22 eV, or 44% of r²SCAN+rVV10's value. RPBE, without dispersion, has the opposite sign to r²SCAN+rVV10."}], "rate_constants": {"about": "log₁₀ of rates in s⁻¹ over one saddle at one site, by harmonic transition-state theory. Each takes its method's energies, and r²SCAN+rVV10's quantum vibrations of the atoms that the zero-point terms cover, with those under 50 cm⁻¹ raised to that. The spread is that of the methods with dispersion. It isn't the whole error, since tunnelling, other paths, anharmonic motion and the other atoms' entropy are left out. None is given where a barrier is too low for the theory, or from a molecule that the method binds by under 3kT. They haven't been checked against measurements, and aren't rates of growth or etching.", "tables": [{"of": "From the gas over saddle 1. It's for a free site and an ideal gas at 1 Torr, and holds while adsorbed molecules mostly desorb again. None is given where they would mostly fill the site.", "rates": [{"celsius": 100, "log10_per_second": {"r²SCAN+rVV10": -4.3, "HSE06-D3(BJ)": -2.2, "rev-vdW-DF2": -4.3, "RPBE": -18.4, "ωB97M-V": -3.6}, "spread_in_decades": 2.1}, {"celsius": 200, "log10_per_second": {"r²SCAN+rVV10": -3.1, "HSE06-D3(BJ)": -1.4, "rev-vdW-DF2": -3.1, "RPBE": -14.2, "ωB97M-V": -2.6}, "spread_in_decades": 1.7}, {"celsius": 300, "log10_per_second": {"r²SCAN+rVV10": -2.3, "HSE06-D3(BJ)": -0.9, "rev-vdW-DF2": -2.3, "RPBE": -11.5, "ωB97M-V": -1.9}, "spread_in_decades": 1.4}, {"celsius": 400, "log10_per_second": {"r²SCAN+rVV10": -1.7, "HSE06-D3(BJ)": -0.5, "rev-vdW-DF2": -1.7, "RPBE": -9.5, "ωB97M-V": -1.3}, "spread_in_decades": 1.2}]}, {"of": "From the path's start over saddle 1. The molecule can desorb instead, so this doesn't rank gases by how readily they react.", "rates": [{"celsius": 100, "log10_per_second": {"r²SCAN+rVV10": 1.3, "HSE06-D3(BJ)": 1.7, "rev-vdW-DF2": 1.9, "RPBE": null, "ωB97M-V": 1.4}, "spread_in_decades": 0.6}, {"celsius": 200, "log10_per_second": {"r²SCAN+rVV10": 3.5, "HSE06-D3(BJ)": 3.8, "rev-vdW-DF2": 4.0, "RPBE": null, "ωB97M-V": 3.6}, "spread_in_decades": 0.5}, {"celsius": 300, "log10_per_second": {"r²SCAN+rVV10": 5.0, "HSE06-D3(BJ)": 5.3, "rev-vdW-DF2": 5.4, "RPBE": null, "ωB97M-V": 5.1}, "spread_in_decades": 0.4}, {"celsius": 400, "log10_per_second": {"r²SCAN+rVV10": 6.0, "HSE06-D3(BJ)": 6.2, "rev-vdW-DF2": 6.4, "RPBE": null, "ωB97M-V": 6.1}, "spread_in_decades": 0.4}]}]}, "notes": ["Where two minima follow each other on the path, the saddle between them wasn't located. They can differ in conformation or in bonding."], "states": {"about": "All of these are r²SCAN+rVV10's, unless a key names another method. An atom's number is its place in the cell, and a bonded neighbour is any atom within about 1.3 times the sum of the covalent radii, which at a saddle can be a mere contact. Energies count from the surface before the step, with any arriving gas far away. An imaginary wavenumber is from DFT's curvature along a direction that the optimiser's model gave, so its size is a lower limit. Stiff vibrations are the harmonic ones above 1300 cm⁻¹, of the atoms around the reacting bonds alone. A slab's gap and edges are those of the whole thin slab at its k-points, surface states and underside included, so they aren't the material's own. Where a molecule has no bound empty level, its LUMO is a state of its box. The dipole is the whole cell's, and is positive where its positive end is on top.", "in_order": [{"state": "the surface before the step", "is": "a minimum", "lengths_Å": {"O124–H144": 0.96, "H151–O124": 2.08, "O128–H151": 0.97}, "stiff_vibrations_per_cm": [3614, 3893], "bonded_neighbours_Å": {"O124": "H144 0.96, Al110 1.82, Al103 1.93", "O128": "H151 0.97, Al109 1.82, Al100 1.93", "H144": "O124 0.96", "H151": "O128 0.97"}, "bader_charges_e": {"O124": -1.44, "O128": -1.5, "H144": 0.57, "H151": 0.62}, "gap_eV": {"r²SCAN+rVV10": 5.0, "HSE06-D3(BJ)": 5.69}, "band_edges_from_the_vacuum_eV": {"r²SCAN+rVV10": {"highest_filled": -5.57, "lowest_empty": -0.57}, "HSE06-D3(BJ)": {"highest_filled": -6.32, "lowest_empty": -0.63}}, "dipole_e_Å": 0.84}, {"state": "the arriving gas", "is": "a molecule of SiCl₄", "lengths_Å": {"Si155–Cl156": 2.02}, "bonded_neighbours_Å": {"Si155": "Cl158 2.02, Cl157 2.02, Cl159 2.02, Cl156 2.02", "Cl156": "Si155 2.02"}, "bader_charges_e": {"Si155": 3.03, "Cl156": -0.76}, "homo_lumo_gap_eV": {"r²SCAN+rVV10": 7.08, "HSE06-D3(BJ)": 7.89}}, {"state": "the path's start", "is": "a minimum", "energy_eV": -0.45, "lengths_Å": {"H144–Cl156": 4.38, "Si155–O128": 3.76, "O124–H144": 0.96, "Si155–Cl156": 2.03, "H151–O124": 2.07, "O128–H151": 0.97}, "stiff_vibrations_per_cm": [3603, 3896], "bonded_neighbours_Å": {"O124": "H144 0.96, Al110 1.82, Al103 1.93", "O128": "H151 0.97, Al109 1.82, Al100 1.94", "H144": "O124 0.96", "H151": "O128 0.97", "Si155": "Cl157 2.02, Cl158 2.02, Cl159 2.03, Cl156 2.03", "Cl156": "Si155 2.03"}, "bader_charges_e": {"O124": -1.44, "O128": -1.5, "H144": 0.57, "H151": 0.62, "Si155": 3.03, "Cl156": -0.76, "sum over the atoms from the gas": 0.01}, "gap_eV": {"r²SCAN+rVV10": 3.99, "HSE06-D3(BJ)": 4.95}, "dipole_e_Å": 0.85}, {"state": "saddle 1", "is": "a saddle", "energy_eV": 0.36, "lengths_Å": {"H144–Cl156": 4.33, "Si155–O128": 2.32, "O124–H144": 0.96, "Si155–Cl156": 2.06, "H151–O124": 2.26, "O128–H151": 0.98}, "angles_deg": {"O124–H144–Cl156": 109, "Si155–Cl156–H144": 62, "Cl156–Si155–O128": 87, "H151–O128–Si155": 101}, "imaginary_wavenumber_per_cm": 184, "stiff_vibrations_per_cm": [3502, 3896], "bonded_neighbours_Å": {"O124": "H144 0.96, Al110 1.81, Al103 1.90", "O128": "H151 0.98, Al109 1.93", "H144": "O124 0.96", "H151": "O128 0.98", "Si155": "Cl157 2.05, Cl159 2.06, Cl156 2.06, Cl158 2.11", "Cl156": "Si155 2.06"}, "bader_charges_e": {"O124": -1.45, "O128": -1.43, "H144": 0.58, "H151": 0.61, "Si155": 2.98, "Cl156": -0.75}, "gap_eV": {"r²SCAN+rVV10": 4.25, "HSE06-D3(BJ)": 5.26}, "dipole_e_Å": 0.05, "other_bonds_since_the_reactants": "Al100–O128 parted"}, {"state": "intermediate 1", "is": "a minimum", "energy_eV": 0.2, "lengths_Å": {"H144–Cl156": 4.32, "Si155–O128": 1.82, "O124–H144": 0.96, "Si155–Cl156": 2.13, "H151–O124": 2.38, "O128–H151": 0.99}, "other_bonds_since_the_reactants": "Al100–O128 and Al109–O128 parted"}, {"state": "intermediate 2", "is": "a minimum", "energy_eV": -0.32, "lengths_Å": {"H144–Cl156": 2.1, "Si155–O128": 1.62, "O124–H144": 0.99, "Si155–Cl156": 2.31, "H151–O124": 1.01, "O128–H151": 2.35}, "other_bonds_since_the_reactants": "Al100–O128 parted"}, {"state": "saddle 2", "is": "a saddle", "energy_eV": -0.27, "lengths_Å": {"H144–Cl156": 1.84, "Si155–O128": 1.6, "O124–H144": 1.03, "Si155–Cl156": 2.68, "H151–O124": 1.0, "O128–H151": 2.35}, "angles_deg": {"O124–H144–Cl156": 151, "Si155–Cl156–H144": 91, "Cl156–Si155–O128": 97, "H151–O128–Si155": 110}, "imaginary_wavenumber_per_cm": 106, "stiff_vibrations_per_cm": [1623, 2583, 3158], "bonded_neighbours_Å": {"O124": "H151 1.00, H144 1.03, Al110 1.92, Al103 2.07", "O128": "Si155 1.60, Al109 1.90", "H144": "O124 1.03", "H151": "O124 1.00", "Si155": "O128 1.60, Cl158 2.08, Cl159 2.10, Cl157 2.18, Cl156 2.68", "Cl156": "Si155 2.68"}, "bader_charges_e": {"O124": -1.4, "O128": -1.66, "H144": 0.62, "H151": 0.66, "Si155": 3.02, "Cl156": -0.7}, "gap_eV": {"r²SCAN+rVV10": 4.87, "HSE06-D3(BJ)": 5.68}, "dipole_e_Å": -0.35, "other_bonds_since_the_reactants": "Al100–O128 parted"}, {"state": "intermediate 3", "is": "a minimum", "energy_eV": -0.94, "lengths_Å": {"H144–Cl156": 1.61, "Si155–O128": 1.58, "O124–H144": 1.17, "Si155–Cl156": 4.26, "H151–O124": 0.99, "O128–H151": 2.39}, "stiff_vibrations_per_cm": [1499, 3339], "bonded_neighbours_Å": {"O124": "H151 0.99, H144 1.17, Al110 1.89, Al103 2.04", "O128": "Si155 1.58, Al109 1.89", "H144": "O124 1.17, Cl156 1.61", "H151": "O124 0.99", "Si155": "O128 1.58, Cl158 2.04, Cl159 2.06, Cl157 2.06", "Cl156": "H144 1.61"}, "bader_charges_e": {"O124": -1.41, "O128": -1.66, "H144": 0.56, "H151": 0.65, "Si155": 3.11, "Cl156": -0.7}, "gap_eV": {"r²SCAN+rVV10": 4.87, "HSE06-D3(BJ)": 5.55}, "dipole_e_Å": -0.22, "other_bonds_since_the_reactants": "Al100–O128 parted"}, {"state": "the path's end", "is": "no minimum, but the point to which the atoms were dragged", "energy_eV": -0.54, "lengths_Å": {"H144–Cl156": 1.29, "Si155–O128": 1.57, "O124–H144": 2.9, "Si155–Cl156": 4.61, "H151–O124": 0.97, "O128–H151": 2.37}, "other_bonds_since_the_reactants": "Al100–O128 parted"}, {"state": "the surface after the step", "is": "a minimum", "lengths_Å": {"Si155–O128": 1.58, "H151–O124": 0.97, "O128–H151": 2.35}, "stiff_vibrations_per_cm": [3692], "bonded_neighbours_Å": {"O124": "H151 0.97, Al110 1.80, Al103 1.89", "O128": "Si155 1.58, Al109 1.89, Al100 2.36", "H151": "O124 0.97", "Si155": "O128 1.58, Cl158 2.04, Cl157 2.07, Cl159 2.08"}, "bader_charges_e": {"O124": -1.49, "O128": -1.66, "H151": 0.61, "Si155": 3.11}, "gap_eV": {"r²SCAN+rVV10": 5.07, "HSE06-D3(BJ)": 5.86}, "band_edges_from_the_vacuum_eV": {"r²SCAN+rVV10": {"highest_filled": -6.14, "lowest_empty": -1.07}, "HSE06-D3(BJ)": {"highest_filled": -6.91, "lowest_empty": -1.05}}, "dipole_e_Å": 0.4, "other_bonds_since_the_reactants": "Al100–O128 parted"}, {"state": "the leaving gas", "is": "a molecule of HCl", "lengths_Å": {"H144–Cl156": 1.28}, "stiff_vibrations_per_cm": [2972], "bonded_neighbours_Å": {"H144": "Cl156 1.28", "Cl156": "H144 1.28"}, "bader_charges_e": {"H144": 0.29, "Cl156": -0.29}, "homo_lumo_gap_eV": {"r²SCAN+rVV10": 7.77, "HSE06-D3(BJ)": 8.29}}]}, "structures": {"about": "Positions in Å of the reacting groups and the atoms that hold them, with the vacuum along +z. The slab is periodic in its plane, so two bonded atoms may be printed a cell apart. The minima and saddles are r²SCAN+rVV10's.", "the path's start": "Al100 1.80 5.19 11.39; Al103 5.39 8.30 11.38; Al109 3.57 3.13 11.72; Al110 2.67 7.80 11.72; O124 4.22 7.32 12.56; O128 3.17 4.65 12.64; H144 4.40 7.55 13.47; H151 3.93 5.27 12.64; Si155 3.31 4.57 16.39; Cl156 5.15 3.93 15.83; Cl157 1.88 3.34 15.66; Cl158 3.22 4.55 18.42; Cl159 2.99 6.47 15.76", "saddle 1": "Al100 1.70 5.22 11.28; Al103 5.40 8.29 11.38; Al109 3.59 3.13 11.80; Al110 2.70 7.78 11.72; O124 4.25 7.31 12.52; O128 3.35 4.48 13.16; H144 4.41 7.47 13.45; H151 4.09 5.10 13.00; Si155 3.32 4.44 15.48; Cl156 5.24 3.68 15.38; Cl157 1.68 3.22 15.24; Cl158 3.26 4.42 17.59; Cl159 3.07 6.48 15.31", "saddle 2": "Al100 1.70 5.20 11.34; Al103 5.46 8.33 11.31; Al109 3.58 3.13 11.81; Al110 2.67 7.78 11.69; O124 4.27 7.20 12.58; O128 3.24 4.47 13.11; H144 4.46 7.23 13.59; H151 4.58 6.26 12.42; Si155 3.17 4.44 14.72; Cl156 4.94 6.40 15.16; Cl157 1.68 2.92 15.24; Cl158 4.69 3.37 15.65; Cl159 1.94 5.92 15.55", "the surface after the step": "Al100 1.71 5.21 11.33; Al103 5.40 8.30 11.40; Al109 3.59 3.11 11.76; Al110 2.72 7.78 11.73; O124 4.25 7.37 12.58; O128 3.24 4.51 12.99; H151 4.53 6.45 12.67; Si155 3.34 4.55 14.56; Cl157 3.72 2.72 15.44; Cl158 4.75 5.79 15.36; Cl159 1.57 5.18 15.44"}, "run_times": ["search for the step's paths with the learned potential PET-MAD and D3(BJ) (159 atoms): 7,231 s on 16 vCPUs (AMD EPYC).", "first guesses at the step's saddles with the learned potential PET-MAD and D3(BJ) (159 atoms): 404 s on 16 vCPUs (Intel Xeon).", "searches for saddles and their ends with a learned potential, and not DFT, 3 runs (159 atoms): 24 to 442 s each on one shared H100.", "turning groups about their bonds, with no energies: 3 s on 4 vCPUs (Intel Xeon).", "relaxations with a learned potential, and not DFT, 2 runs (157 to 159 atoms): 19 to 40 s each on one shared H100.", "checks of the proposed structures with the learned potential PET-MAD and D3(BJ), 2 runs (159 atoms): 25 to 242 s each on 8 vCPUs (AMD EPYC, Intel Xeon).", "r²SCAN+rVV10 relaxation in our DFT code, with the learned potential PET-MAD choosing the steps, 10 runs (154 to 159 atoms): 34 to 163 s each on 16 vCPUs (AMD EPYC).", "r²SCAN+rVV10 single point in our DFT code, with a search for lower electronic states, 17 runs (154 to 159 atoms): 42 to 108 s each on 16 vCPUs (AMD EPYC, Intel Xeon).", "r²SCAN+rVV10 relaxation of a molecule in our DFT code, with the learned potential PET-MAD choosing the steps, 2 runs (2 to 5 atoms): 17 to 24 s each on 8 vCPUs (AMD EPYC).", "r²SCAN+rVV10 single point of a molecule in our DFT code, with a search for lower electronic states, 2 runs (2 to 5 atoms): 12 to 19 s each on 8 vCPUs (AMD EPYC).", "r²SCAN+rVV10 search for saddles and their ends in our DFT code, with the learned potential PET-MAD choosing the steps (159 atoms): 1,276 s on 16 vCPUs (AMD EPYC).", "search for the lowest product with the learned potential PET-MAD and D3(BJ) (159 atoms): 344 s on 16 vCPUs (Intel Xeon).", "rev-vdW-DF2 single point in our DFT code, with a search for lower electronic states, 2 runs (154 to 157 atoms): 30 to 54 s each on 16 vCPUs (AMD EPYC).", "RPBE single point in our DFT code, with a search for lower electronic states, 2 runs (154 to 157 atoms): 27 to 44 s each on 16 vCPUs (AMD EPYC).", "HSE06-D3(BJ) single point in our DFT code, with a search for lower electronic states (157 atoms): 17 s on one H200.", "ωB97M-V single point in our DFT code, with a search for lower electronic states, 2 runs (154 to 157 atoms): 21 to 24 s each on one H200.", "rev-vdW-DF2 single point of a molecule in our DFT code, with a search for lower electronic states, 2 runs (2 to 5 atoms): 16 to 19 s each on 8 vCPUs (AMD EPYC).", "RPBE single point of a molecule in our DFT code, with a search for lower electronic states, 2 runs (2 to 5 atoms): 9 to 11 s each on 8 vCPUs (AMD EPYC).", "HSE06-D3(BJ) single point of a molecule in our DFT code, with a search for lower electronic states, 2 runs (2 to 5 atoms): 15 to 19 s each on 8 vCPUs (AMD EPYC).", "ωB97M-V single point of a molecule in our DFT code, with a search for lower electronic states, 2 runs (2 to 5 atoms): 49 to 65 s each on 8 vCPUs (AMD EPYC).", "HSE06-D3(BJ) single point in our DFT code, with a search for lower electronic states (154 atoms): 18 s on one H100.", "rev-vdW-DF2 single points on 5 structures in our DFT code, with a search for lower electronic states (159 atoms): 272 s on 16 vCPUs (AMD EPYC).", "RPBE single points on 5 structures in our DFT code, with a search for lower electronic states (159 atoms): 182 s on 16 vCPUs (AMD EPYC).", "HSE06-D3(BJ) single points on 5 structures in our DFT code, with a search for lower electronic states (159 atoms): 66 s on one H200.", "ωB97M-V single points on 5 structures in our DFT code, with a search for lower electronic states (159 atoms): 114 s on one H200.", "r²SCAN+rVV10 force constants by finite differences in our DFT code, 6 runs (154 to 159 atoms): 337 to 846 s each on 16 vCPUs (AMD EPYC, Intel Xeon).", "r²SCAN+rVV10 force constants by finite differences in our DFT code, 2 runs (2 to 5 atoms): 37 to 69 s each on 8 vCPUs (AMD EPYC)."]}